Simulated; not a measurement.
{"material": "I4/mcm Mo₂B(101) on P6₃/mmc Re(10-10)", "family": "joints between two conductors", "design": {"substrate": "Re", "film": "Mo2B", "fit": 1}, "method": "One abrupt interface between two stoichiometric slabs in vacuum, at 0 K, with the film strained to the substrate. Indices are on the axes of each space group's standard setting. Each crystal was relaxed beforehand in r²SCAN+rVV10 in VASP. The learned potential PET-MAD ranked its faces and endings, and with D3 chose the arrangement, and but for magnetic metals and some other magnets set the film's thinning and inner displacements and each slab's far face, which DFT holds as they are. r²SCAN+rVV10 in our DFT code (PAW, 480 eV, dipole correction) relaxed up to 6 Å on each side of the interface, and the same atoms of each slab alone, for up to three pairs of endings. The values are those of the pair with the highest work of separation less the cost of its two cuts, which is the potential's less what the bare slabs gain in DFT.", "check_against_measurements": {"summary": "The works were compared with published values for 30 pairs. The 6 pairs of solid elements, whose values rest on estimated surface energies, were 0.27 J/m² off (root mean square), but the 24 of a metal on a carbide, nitride or boride, mostly measured as liquid drops and then raised by 28% (the median by which the solid metals' calculated surface energies exceed their liquids' measured surface tensions), were 1.3 J/m² too high on average, and their differences hardly beat predicting none (1.15 against 1.26 J/m²). The work functions of 41 faces, nearly all of elements, were 0.31 eV off, and 0.11 eV too low on average. Works between other compounds, and the distance, are unchecked. About a fifth of the library was added after this comparison: most of its magnets, ordered alloys and semimetals, every crystal of over 24 atoms, and those with Pr, Nd or a noble gas.", "properties": {"work of separation": {"bar": "missed, with an error in a change of 1.18 J/m², against a bar of 0.45 and 1.44 for predicting no change", "least_change_taken_as_resolved": "1.45 J/m²"}, "contact potential": {"bar": "missed, with an error in a change of 0.41 eV, against a bar of 0.30 and 0.82 for predicting no change", "least_change_taken_as_resolved": "0.45 eV"}}}, "warnings": ["Nothing tests how far the two crystals would react in time, or whether this interface could be grown. Other faces, endings or oxygen contents can give very different values."], "substrate": {"formula": "Re", "space_group": "P6_3/mmc", "lattice_lengths_A": [2.751, 2.751, 4.448], "face": "(10-10)", "cells_in_the_ending": 1, "outer_planes_before_relaxing": "Re, Re at 0.8 Å, Re at 2.4 Å", "bare_work_function_eV": 4.82}, "film": {"formula": "Mo2B", "space_group": "I4/mcm", "lattice_lengths_A": [5.533, 5.533, 4.753], "face": "(101)", "cells_in_the_ending": 1, "outer_planes_before_relaxing": "MoB, Mo at 0.6 Å, MoB at 1.9 Å, Mo at 2.4 Å", "on_the_relaxed_bare_face": "each element's outermost atom lies at a depth of 0.0 Å for Mo and 0.3 Å for B", "note": "The lattice lengths are the unstrained crystal's, and the bare levels the strained film's.", "bare_work_function_eV": 4.1}, "fit": "3 cells of Mo₂B(101) on 5 of Re(10-10), with [10-1] along [2-423], in 61.2 Å² and 113 atoms; the film is strained by +4.2% and −3.0% in the plane and −0.4% along its normal", "values": {"work_of_separation_J_per_m2": 5.91, "shortest_distance_across_A": 2.2, "contact_potential_eV": -0.73}, "standard_errors": {}, "definitions": {"work_of_separation_J_per_m2": "The energy to part the interface into two relaxed slabs, with the film still strained.", "shortest_distance_across_A": "The shortest distance between an atom of the substrate and one of the film.", "contact_potential_eV": "The film's work function less the substrate's, on the bare faces that join."}, "search": ["the learned potential PET-MAD, with D3's dispersion, relaxed 32 placings, and has a work of separation of 6.15 J/m² for this one", "Re ends, before relaxing and in one cell of its face, in Re, Re at 0.8 Å, Re at 2.4 Å", "Mo₂B ends, before relaxing and in one cell of its face, in MoB, Mo at 0.6 Å, MoB at 1.9 Å, Mo at 2.4 Å"], "other_endings": [], "bonding": "shortest distance across 2.20 Å (B–Re, the film's atom first); contacts within 1.17 times their covalent radii and 0.7 Å of both atoms' shortest: B–Re 11.4 per nm² at 2.20–2.75 Å, Mo–Re 31.1 per nm² at 2.49–3.20 Å", "structure": {"cell_A": [[-5.502, 4.448, 0.0], [-2.751, -8.896, 0.0], [0.0, 0.0, 35.84]], "symbols": "Re Re Re Re Re Re Re Re Re Re Re Re Re Re Re Re Re Re Re Re Re Re Re Re Re Re Re Re Re Re Re Re Re Re Re Re Re Re Re Re Re Re Re Re Re Re Re Re Re Re Mo B Mo Mo B Mo Mo B Mo Mo B Mo Mo B Mo Mo B Mo Mo B Mo Mo B Mo Mo B Mo Mo B Mo Mo B Mo Mo B Mo Mo B Mo Mo B Mo Mo B Mo Mo B Mo Mo B Mo Mo B Mo Mo B Mo Mo B Mo Mo B Mo", "substrate_atoms": 50, "positions_from_the_learned_potential_A": [[-2.75, -1.12, 6.51], [-4.13, -3.34, 7.16], [-4.13, -1.12, 8.74], [-5.5, -3.34, 9.55], [-2.75, -1.11, 11.16], [-4.14, -3.34, 11.95], [-4.12, -1.14, 13.59], [-5.5, -3.37, 14.46], [-2.79, -1.12, 16.03], [-3.97, -3.51, 16.88], [-5.5, -5.56, 6.51], [-4.13, 1.11, 7.16], [-4.13, 3.33, 8.74], [-5.5, 1.11, 9.55], [-5.5, -5.56, 11.16], [-4.11, 1.1, 11.92], [-6.82, -5.54, 13.51], [-5.47, 1.1, 14.22], [-5.56, -5.57, 16.15], [-4.22, 1.01, 16.87], [-5.5, 3.33, 6.51], [-1.38, -3.34, 7.16], [-1.38, -1.12, 8.74], [-2.75, -3.34, 9.55], [-5.5, 3.34, 11.16], [-1.38, -3.33, 11.91], [-1.42, -1.09, 13.52], [-2.77, -3.33, 14.25], [-5.45, 3.4, 15.7], [-1.31, -3.19, 16.42], [-2.75, -5.56, 6.51], [-1.38, 1.11, 7.16], [-4.13, -5.56, 8.74], [-2.75, 1.11, 9.55], [-2.75, -5.56, 11.16], [-4.12, -7.77, 11.93], [-4.16, -5.56, 13.59], [-2.78, 1.12, 14.37], [-2.7, -5.51, 15.83], [-1.37, 1.03, 16.58], [-5.5, -1.12, 6.51], [-6.88, -3.34, 7.16], [-6.88, -1.12, 8.74], [-2.75, -7.79, 9.55], [-5.5, -1.11, 11.16], [-6.87, -3.34, 11.94], [-6.86, -1.12, 13.49], [-2.74, -7.74, 14.26], [-5.55, -1.09, 15.88], [-6.95, -3.21, 16.81], [-2.74, -3.29, 29.33], [-2.66, -5.59, 29.01], [-5.02, -4.98, 28.9], [-4.0, -7.07, 27.74], [-7.22, -1.9, 27.51], [-2.65, -4.29, 27.07], [-4.96, -5.03, 25.94], [-5.92, -2.97, 25.54], [-2.72, -6.79, 25.34], [-2.57, -4.42, 24.13], [-4.83, -3.86, 23.83], [-4.93, -6.22, 23.54], [-2.66, -6.89, 22.34], [-3.64, -4.81, 21.99], [-5.92, -4.23, 21.77], [-4.86, -6.31, 20.53], [-2.49, -5.7, 20.29], [-3.52, -3.6, 19.93], [-5.83, -4.32, 18.84], [-6.89, -2.15, 18.75], [-3.58, -5.98, 18.25], [-3.65, 1.16, 29.33], [-3.58, -1.14, 29.01], [-5.93, -0.53, 28.9], [-4.92, -2.62, 27.74], [-2.64, -1.9, 27.51], [-3.57, 0.16, 27.07], [-5.87, -0.59, 25.94], [-1.33, -2.97, 25.54], [-3.64, -2.34, 25.34], [-3.49, 0.03, 24.13], [-5.75, 0.59, 23.83], [-5.85, -1.78, 23.54], [-3.56, -2.45, 22.37], [-4.52, -0.36, 21.96], [-1.34, -4.21, 21.75], [-5.76, -1.86, 20.65], [-3.55, -1.18, 20.45], [-4.49, 0.89, 19.91], [-6.8, 0.12, 18.65], [-2.32, -2.21, 18.22], [-4.57, -1.48, 18.31], [-7.32, -3.29, 29.33], [-4.5, 3.31, 29.01], [-1.35, -0.53, 28.9], [-5.84, 1.83, 27.74], [-3.55, 2.55, 27.51], [-7.24, -4.29, 27.07], [-1.29, -0.59, 25.94], [-2.25, 1.48, 25.54], [-4.56, 2.1, 25.34], [-7.15, -4.42, 24.13], [-1.16, 0.59, 23.83], [-1.26, -1.78, 23.54], [-4.49, 2.0, 22.35], [-5.47, 4.05, 21.95], [-2.24, 0.25, 21.76], [-1.24, -1.86, 20.48], [-4.43, 3.24, 20.39], [-2.66, -8.07, 19.96], [-2.3, 0.08, 18.79], [-3.12, 2.3, 18.33], [-5.45, 3.07, 18.2]], "relaxed_positions_A": [[-2.75, -1.12, 6.51], [-4.13, -3.34, 7.16], [-4.13, -1.12, 8.74], [-5.5, -3.34, 9.55], [-2.75, -1.11, 11.16], [-4.14, -3.34, 11.96], [-4.11, -1.13, 13.59], [-5.51, -3.37, 14.45], [-2.77, -1.13, 16.09], [-3.99, -3.52, 16.86], [-5.5, -5.56, 6.51], [-4.13, 1.11, 7.16], [-4.13, 3.33, 8.74], [-5.5, 1.11, 9.55], [-5.5, -5.56, 11.16], [-4.12, 1.1, 11.95], [-6.82, -5.56, 13.52], [-5.48, 1.07, 14.26], [-5.54, -5.57, 16.11], [-4.22, 1.02, 16.9], [-5.5, 3.33, 6.51], [-1.38, -3.34, 7.16], [-1.38, -1.12, 8.74], [-2.75, -3.34, 9.55], [-5.5, 3.34, 11.16], [-1.38, -3.31, 11.94], [-1.42, -1.1, 13.57], [-2.8, -3.34, 14.28], [-5.42, 3.4, 15.73], [-1.31, -3.2, 16.45], [-2.75, -5.56, 6.51], [-1.38, 1.11, 7.16], [-4.13, -5.56, 8.74], [-2.75, 1.11, 9.55], [-2.75, -5.56, 11.16], [-4.13, -7.77, 11.95], [-4.16, -5.58, 13.59], [-2.78, 1.1, 14.38], [-2.71, -5.5, 15.83], [-1.36, 1.01, 16.58], [-5.5, -1.12, 6.51], [-6.88, -3.34, 7.16], [-6.88, -1.12, 8.74], [-2.75, -7.79, 9.55], [-5.5, -1.11, 11.16], [-6.87, -3.34, 11.96], [-6.86, -1.11, 13.49], [-2.75, -7.75, 14.26], [-5.54, -1.11, 15.89], [-6.93, -3.2, 16.82], [-2.76, -3.26, 29.37], [-2.69, -5.56, 29.05], [-5.04, -4.95, 28.94], [-4.03, -7.04, 27.78], [-7.24, -1.87, 27.55], [-2.68, -4.26, 27.12], [-4.98, -5.01, 25.98], [-5.94, -2.94, 25.58], [-2.75, -6.77, 25.38], [-2.59, -4.39, 24.17], [-4.85, -3.83, 23.88], [-4.95, -6.2, 23.58], [-2.68, -6.85, 22.39], [-3.66, -4.79, 22.02], [-5.95, -4.23, 21.8], [-4.89, -6.29, 20.55], [-2.53, -5.68, 20.35], [-3.53, -3.58, 19.94], [-5.84, -4.32, 18.84], [-6.87, -2.16, 18.76], [-3.57, -6.0, 18.28], [-3.68, 1.19, 29.37], [-3.6, -1.11, 29.05], [-5.96, -0.5, 28.94], [-4.94, -2.6, 27.78], [-2.66, -1.87, 27.55], [-3.59, 0.19, 27.12], [-5.9, -0.56, 25.98], [-1.35, -2.94, 25.58], [-3.66, -2.32, 25.38], [-3.51, 0.05, 24.17], [-5.77, 0.62, 23.88], [-5.87, -1.75, 23.58], [-3.6, -2.42, 22.39], [-4.55, -0.32, 22.0], [-1.36, -4.19, 21.78], [-5.78, -1.83, 20.67], [-3.55, -1.18, 20.45], [-4.51, 0.9, 19.95], [-6.82, 0.13, 18.67], [-2.32, -2.2, 18.24], [-4.58, -1.49, 18.32], [-7.34, -3.26, 29.37], [-4.52, 3.33, 29.05], [-1.37, -0.5, 28.94], [-5.86, 1.85, 27.78], [-3.58, 2.57, 27.55], [-7.26, -4.26, 27.12], [-1.31, -0.56, 25.98], [-2.27, 1.51, 25.58], [-4.58, 2.13, 25.38], [-7.18, -4.39, 24.17], [-1.19, 0.62, 23.88], [-1.29, -1.75, 23.58], [-4.52, 2.03, 22.38], [-5.5, 4.09, 22.02], [-2.26, 0.26, 21.79], [-1.25, -1.84, 20.53], [-4.44, 3.24, 20.4], [-2.66, -8.07, 20.0], [-2.31, 0.12, 18.82], [-3.09, 2.3, 18.28], [-5.53, 3.06, 18.23]], "largest_force_eV_per_A": 0.067}, "run_times": ["structure search with the learned potential PET-MAD and D3 (113 atoms): 171 s on 16 vCPUs (AMD EPYC).", "r²SCAN+rVV10 relaxation of a slab in our DFT code, 3 runs (50 to 113 atoms): 83 to 298 s each on 16 vCPUs (AMD EPYC).", "r²SCAN+rVV10 single point of a slab in our DFT code, 3 runs (50 to 113 atoms): 75 to 326 s each on 16 vCPUs (AMD EPYC)."]}